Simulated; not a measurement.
{"film": "amorphous In–Ga–Zn oxide (In:Ga:Zn = 5:1:6)", "defect": "one added H", "method": "Plane-wave PAW DFT in VASP 6.6.1, with the potentials In_d, Ga_d_GW, Zn, O and H, at 450 eV, in a periodic amorphous cell of about 72 metal atoms, made self-consistent at the one k-point (¼, ¼, ¼). Each run begins with a rough one in PBEsol, which in a charged cell gives a BRMIX warning, as it starts from neutral atoms. Every run is a single point at a structure that r²SCAN relaxed in our DFT code, in a cell that a learned potential had quenched. A defect's structure is a minimum from a search about one site. It needn't be the lowest there, nor its charge the stable one. The cell has one defect for about 100 O, and a uniform background cancels any charge. Its O are matched to the perfect film's by the least movement, which also names any vacant site, and a distance from the defect is from the nearest of that site and its H. r²SCAN and LAK are meta-GGAs, and HSE06 is a screened hybrid. A quadrupole coupling, as NMR sees it, is C_Q = eQV_zz/h, where V_zz is the largest principal value in size of the electric field gradient at the nucleus, with the atoms at rest and no spin. η is that tensor's asymmetry, from 0 to 1, and near 1 the sign of C_Q means little. Q is 2.85783 for ²H, −25.58 for ¹⁷O, 772 for ¹¹⁵In, 107 for ⁷¹Ga and 122 for ⁶⁷Zn, in mb (Pyykkö, Mol. Phys. 116, 1328, 2018), the last good to 8%. The cores are frozen, so their polarisation is left out. The atoms described are any H, any hydroxyl's O, the nearest metal to any H on metal and, where electrons are trapped, the nearby metal or pair of metals whose spheres gain most s electrons in r²SCAN. Beside an H, those must also match the metals that hold the electrons in our DFT code. If that leaves no O or no metal, the most changed one is added, which is that within 4 Å whose 1s level the defect moves most, up or down. In, Ga and Zn count as bonded to O within 2.65, 2.35 and 2.5 Å, and to H within 2.45, 2.2 and 2.25, and H to O within 1.3.", "film's_making": "The film is modelled by 7 cubic, periodic and stoichiometric cells of 162 atoms, with no surface and no hydrogen of their own. A learned potential cooled each from a melt, at 10 K/ps from 1,900 to 700 K, at no pressure. 1 more of this film's cells was dropped for beginning to crystallise. r²SCAN relaxed the cells to zero pressure, though a cube keeps a shear stress of about 1 GPa, and aged them: it put a vacancy (neutral, and +2) or a proton at each O, or a hydride beside each metal atom, relaxed, undid that and relaxed again, and kept any form that was over 0.04 eV lower with no O–O or metal–metal bond. A wider search can still find lower ones. A sputtered or ALD film isn't made so, and its structure may differ.", "known_errors": "Against PySCF's r²SCAN with all electrons in 11 small molecules, the gradients at In, Ga and Zn were on average 10 to 12% too small with the usual potentials, and 2 to 4% with semicore ones, which free the next s and p shells. With either they were about 4% too small at O, and 3% too large at H. In four cells of amorphous InGaZnO₄, semicore potentials raised In's by 10%, Ga's by 9% and Zn's by 4%. No value here is corrected for that. In five defects' cells with the usual potentials, a cutoff of 600 eV or four k-points moved an element's in r²SCAN by under 1% on average. No larger cell was tried, and no second code has repeated a film.", "lab_check": "Against seven measured couplings of Zn, Ga and O in crystalline oxides and hydroxides, r²SCAN's median miss was 20%, which misses our bar of 15%, LAK's 20% and HSE06's 18%. r²SCAN's were 20 to 26% too small at three Ga, 43% at the one Zn, and up to 17% too large at three O. With semicore potentials, which we tried afterwards, its median miss was 18%. We found none at In or H, or in a film.", "series": "Quadrupole couplings: added H atoms in amorphous In–Ga–Zn oxide (In:Ga:Zn = 5:1:6)", "cell": {"name": "cell 2, site 109, from a search of the whole cell", "atoms_with_no_defect": "In30 Ga6 Zn36 O90", "side_Å": 12.76, "film's_density_g/cm³": 6.14}, "charge": "−1", "hydrogen_is": "a hydroxyl", "atoms_within_4_Å_of_the_defect_or_described_below,_by_their_numbers_in_this_cell,_xyz_in_Å": "H 162: 0.00 0.00 0.00; O 87: -0.31 0.26 0.89; O 116: 0.44 -1.37 -1.45; Zn 64: -1.57 -1.19 1.11; O 131: 0.37 1.91 -1.37; In 16: -0.06 2.38 0.83; Ga 30: 2.13 -1.64 -0.76; O 82: 2.88 -0.11 -0.18; In 29: 0.39 0.13 -3.01; O 111: -2.73 -1.39 -0.39; Zn 69: 2.66 0.36 1.71; O 144: 2.04 2.21 1.12; In 13: 2.49 1.77 -1.07; O 72: -0.98 -3.21 0.53; O 105: 1.95 -2.88 0.59; Zn 66: 0.12 -3.40 -1.12; Zn 68: -2.43 -1.50 -2.19; O 109: -1.69 -0.25 -3.35; Zn 58: 2.14 -1.95 2.42; O 85: -1.80 3.50 0.40; O 120: -2.64 -1.22 2.69; Zn 55: 1.82 0.05 3.90", "about_this_form": ["Unlike most, this form came from a search of the whole cell, and its H lies within 3.5 Å of the site.", "In r²SCAN this form's highest filled level lies over the conduction edge or within 0.3 eV of it, so in a larger cell the band may take its electrons.", "Its H is bonded as at charge +1, and metals nearby trap the two further electrons. Except in Ga-rich films with no In, such forms nearly always lie over their site's form at +1 in HSE06, even with the Fermi level at the conduction edge.", "The film doesn't go back once this defect is undone, so its changes include a lasting rearrangement."], "nuclei": [{"nucleus": "²H of atom 162", "is": "a hydroxyl's H", "neighbours_(and_how_many_O_each_metal_has)": "nearest O at 0.976 and 2.04 Å; its O has Zn at 1.94 Å (4 O), In at 2.14 Å (5 O)", "C_Q_MHz": {"r²SCAN": 0.264, "LAK": 0.263, "HSE06": 0.265}, "η": {"r²SCAN": 0.08, "LAK": 0.08, "HSE06": 0.08}}, {"nucleus": "¹⁷O of atom 87", "is": "a hydroxyl's O", "neighbours_(and_how_many_O_each_metal_has)": "Zn at 1.94 Å (4 O), In at 2.14 Å (5 O); H at 0.976 Å", "from_the_defect_Å": 0.98, "in_the_perfect_film": "Zn at 1.90 Å (4 O), Zn at 1.96 Å (4 O), Zn at 1.98 Å (5 O), Zn at 2.03 Å (4 O)", "moved_from_there_Å": 2.13, "in_the_perfect_film_in_r²SCAN": {"C_Q_MHz": -3.56, "η": 0.53}, "C_Q_MHz": {"r²SCAN": 6.84, "LAK": 6.67, "HSE06": 7.03}, "η": {"r²SCAN": 0.65, "LAK": 0.78, "HSE06": 0.62}}, {"nucleus": "⁶⁷Zn of atom 69", "is": "a metal with a share of the trapped electrons", "neighbours": "O at 1.96, 2.04 and 2.07 Å; nearest metal Zn at 2.36 Å", "from_the_defect_Å": 3.18, "in_the_perfect_film": "O at 1.90, 1.99, 1.99 and 1.99 Å; nearest metal Zn at 2.60 Å", "moved_from_there_Å": 0.31, "s_electrons_gained_in_r²SCAN": 0.09, "in_the_perfect_film_in_r²SCAN": {"C_Q_MHz": -14.3, "η": 0.44}, "C_Q_MHz": {"r²SCAN": -19.3, "LAK": -20.4, "HSE06": -21.3}, "η": {"r²SCAN": 0.55, "LAK": 0.52, "HSE06": 0.49}}, {"nucleus": "⁶⁷Zn of atom 55", "is": "a metal with a share of the trapped electrons", "neighbours": "O at 1.93, 2.02 and 2.14 Å; nearest metal Zn at 2.36 Å", "from_the_defect_Å": 4.3, "in_the_perfect_film": "O at 1.93, 1.96, 2.00 and 2.02 Å; nearest metal Zn at 2.71 Å", "moved_from_there_Å": 0.23, "s_electrons_gained_in_r²SCAN": 0.08, "in_the_perfect_film_in_r²SCAN": {"C_Q_MHz": 18.5, "η": 0.32}, "C_Q_MHz": {"r²SCAN": -19.9, "LAK": -21.0, "HSE06": -21.8}, "η": {"r²SCAN": 0.88, "LAK": 0.85, "HSE06": 0.82}}], "other_atoms_within_4_Å": {"columns": "the atom (and its neighbours), its distance from the defect in Å, C_Q in MHz in the perfect film in r²SCAN, the same here in r²SCAN, LAK and HSE06, and η here in r²SCAN", "rows": ["O 116 (InGaZn, was InGaZn2) 2.04 4.52 4.53 4.28 4.70 0.65", "Zn 64 (4 O, was 5 O) 2.26 -15.8 25.5 26.0 26.0 0.21", "O 131 (In3Zn) 2.38 2.14 1.99 1.90 2.01 0.79", "In 16 (5 O) 2.52 -187 -230 -229 -241 0.93", "Ga 30 (4 O) 2.80 10.1 -7.5 -7.6 -7.8 0.53", "O 82 (InGaZn2) 2.88 2.58 -2.05 -1.97 -2.22 0.41", "In 29 (6 O) 3.04 -110 100 100 106 0.47", "O 111 (InZn3) 3.09 -5.00 2.52 2.34 2.55 0.69", "O 144 (In3Zn) 3.21 3.26 2.42 2.25 2.51 0.40", "In 13 (6 O) 3.24 -111 -114 -113 -120 0.93", "O 72 (In2Zn2) 3.40 2.03 -3.05 -2.89 -3.22 0.84", "O 105 (GaZn2) 3.53 -2.84 -2.29 -2.23 -2.43 0.65", "Zn 66 (4 O, was 5 O) 3.58 17.1 20.0 20.4 20.2 0.90", "Zn 68 (3 O, was 4 O) 3.60 16.6 55.2 56.0 55.9 0.46", "O 109 (InGaZn2) 3.76 -1.25 2.04 -1.94 2.16 0.98", "Zn 58 (3 O, was 4 O) 3.77 27.0 15.3 16.1 16.5 0.41", "O 85 (In3Zn) 3.95 -1.68 -1.62 -1.41 -1.80 0.79", "O 120 (In2Zn, was In2Zn2) 3.97 2.89 4.15 3.87 4.33 0.51"]}, "run_times": ["r²SCAN ground state, with core levels and field gradients, in VASP, 2 runs (162 to 163 atoms): 599 to 662 s each on 16 vCPUs (AMD EPYC, Intel Xeon).", "LAK ground state, with core levels and field gradients, in VASP (163 atoms): 610 s on 16 vCPUs (Intel Xeon).", "HSE06 ground state, with core levels and field gradients, in VASP (163 atoms): 7,270 s on 16 vCPUs (AMD EPYC)."]}